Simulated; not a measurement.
{"formula": "Y2NiCoO6", "space_group": "P2_1/c", "property": "magnetic ground state among collinear orders", "method": {"name": "r²SCAN+U (U = 2.4 eV on Ni and 2.3 eV on Co)", "program": "dft", "known_error": "On oxides and halides with a U in our tests, it told rightly whether a magnet has a net moment or is an antiferromagnet in 158 of 184, missed measured ordered moments by 0.3 μB on average, and gave an order to 10 of 11 that really have none. Its competing phases and elements may have used one too. Put on one zero, their energies agreed within 0.13 meV per atom in nine of ten, but about one magnetic run in fifty ended in another state."}, "notes": ["The moments are spins alone, and a site's is that within a sphere whose radius is about 0.4 of its atom's shortest bond.", "In our tests on oxides, the gap in r²SCAN with a U missed measured ones by 0.5 eV on average, and was about as often too wide as too narrow."], "caution": "Some of these results are doubtful; see the notes after them.", "structure": {"cell": {"a": 5.192, "b": 5.53, "c": 9.048, "beta": 124.8}, "sites": [["Y", "4e", 0.23, 0.0719, 0.7493], ["Ni", "2a", 0, 0, 0], ["Co", "2d", 0.5, 0, 0.5], ["O", "4e", 0.1529, 0.1886, 0.4501], ["O", "4e", 0.2617, 0.7064, 0.4465], ["O", "4e", 0.3597, 0.0315, 0.2582]], "relaxed_in": "r²SCAN+U (U = 2.4 eV on Ni and 2.3 eV on Co)", "starting_structure": "a calculated one from the Alexandria database"}, "values": {"magnetic_order": "ferromagnetic", "kind_of_order_is_decided_in_this_method": true, "net_moment_μB_per_formula_unit": 3.0, "magnetisation_T": 0.33, "site_moments_μB": {"Ni": 1.56, "Co": 1.32}, "list_of_orders": [{"order": "parallel spins", "energy_meV_per_magnetic_atom": 0}, {"order": "spins opposed in none of the Co–Ni pairs at 3.71 Å, 1/4 at 3.79 Å and half of the Ni–Ni pairs at 5.53 Å", "energy_meV_per_magnetic_atom": 17.2}, {"order": "spins opposed in half of the Co–Ni pairs at 3.71 Å, none at 3.79 Å and none of the Ni–Ni pairs at 5.53 Å", "energy_meV_per_magnetic_atom": 19.4}, {"order": "Co opposed to Ni (spins opposed in all of the Co–Ni pairs at 3.71 Å, all at 3.79 Å and none of the Ni–Ni pairs at 5.53 Å) (0.7 μB on Co)", "energy_meV_per_magnetic_atom": 83}]}, "ground_state": {"method": "r²SCAN+U", "program": "dft", "energy_above_hull_meV_per_atom": 0}, "notes_on_the_results": {"notes": ["By their coarse meshes of k-points, the list's energies can be several meV off.", "Learned potentials relaxed some other structures of this formula and put them higher, and DFT didn't calculate them, so one may still be lower.", "The pairs that O bridges at over 140° are Co–O–Ni at 3.71 Å (147°) and 3.79 Å (146 to 147°).", "This is the lowest state found from 27 collinear starts. The list's distances and energies, per Ni or Co atom, are from rougher runs with fewer k-points, on the structure relaxed from parallel spins. With the two compared states relaxed and with the full k-points, the best other state of short period (spins opposed in none of the Co–Ni pairs at 3.71 Å, half at 3.79 Å and all of Ni–Ni at 5.53 Å) lies 31 meV per Ni or Co atom higher. An order that turns over less often, as with two layers up and two down, lies closer to parallel spins, at +16.0 meV per Ni or Co atom with the full k-points, but isn't counted as the best other state. At least one more order whose period is longer than the shortest in its direction lies closer too, and isn't counted either. The list leaves out further states, from +34 up.", "The electrons with a U may settle in several states, and this is the lowest that a search found in this cell. A run that starts from free atoms' orbitals, with high parallel spins, ends instead in a metal with moments of 2.6 μB. That lies 69 meV per atom above the lowest state that a search of the orbitals finds, with both on a starting guess that a learned potential had relaxed and DFT hadn't."]}}